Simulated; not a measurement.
{"formula": "CaPdScO4", "space_group": "C2/c", "property": "effective masses", "method": {"name": "r²SCAN without spin–orbit coupling or phonons, as the bare bands' conductivity masses, averaged over each edge's carriers at 300 K", "program": "The DFT code and BoltzTraP2 26.3.1", "known_error": "We have no test on magnets or on bands as narrow as its holes', whose masses depend strongly on the functional, and whose real carriers often hop as small polarons."}, "notes": ["A carrier's mass is the harmonic mean over directions.", "The distance to the next band is the least at one k-point, among the states within 0.1 eV of the edge.", "The moments are held in their order, which a real crystal may have lost at 300 K. Another order, even of nearly the same energy, can halve or double a heavy mass.", "Coordinates of k are in the reciprocal axes of the conventional cell.", "The remaining notes are on the crystal's structure and ground state.", "r²SCAN can choose the wrong magnetic order, or give one to a crystal that really has none."], "caution": "Some of these results are doubtful; see the notes after them.", "structure": {"cell": {"a": 9.493, "b": 7.536, "c": 6.576, "beta": 131.33}, "sites": [["Ca", "4e", 0, 0.4241, 0.25], ["Pd", "4c", 0.25, 0.25, 0], ["Sc", "4a", 0, 0, 0], ["O", "8f", 0.0181, 0.278, 0.9652], ["O", "8f", 0.1891, 0.0131, 0.4316]], "relaxed_in": "r²SCAN", "starting_structure": "a calculated one from the Alexandria database"}, "values": {"electron_mass_mₑ": 1.4, "electron_masses_by_direction_mₑ": {"at 9° from the normal to the bc plane": 0.81, "along b": 1.7, "at 9° from c": 3.6}, "electron_density_of_states_mass_mₑ": 1.6, "effective_density_of_conduction_states_at_300_K_per_cm3": 5.2e+19, "conduction_bottom_at": "zone-boundary point k = (0, 0, 0.5)", "distance_to_the_next_conduction_band_of_its_spin_eV": 1.06, "hole_mass_mₑ": 7.7, "hole_masses_by_direction_mₑ": {"at 10° from the normal to the bc plane": 6.5, "along b": 7.8, "at 10° from c": 9.5}, "hole_density_of_states_mass_mₑ": 13, "effective_density_of_valence_states_at_300_K_per_cm3": 1.1e+21, "valence_top_at": "near k = (0.77, 0.26, −0.62)", "distance_to_the_next_valence_band_of_its_spin_eV": 0.45}, "ground_state": {"method": "r²SCAN", "program": "dft", "energy_above_hull_meV_per_atom": 91, "magnetic_order": "antiferromagnetic"}, "notes_on_the_results": {"notes": ["The valence band comes within 0.02 eV of its top at a point near k = (0.78, 0.26, −0.63) too.", "HSE06 puts the valence top at zone-boundary point k = (0.5, 0.5, −0.5), so the holes' masses may differ from these.", "The gap of these bands, 0.71 eV, is well under HSE06's, 2.01, so their edges may be other states than the real ones, or have other shapes.", "The remaining notes are on the crystal's structure and ground state.", "The crystal's relaxation began in space group Imma with 14 atoms in the primitive cell, and didn't keep that symmetry.", "Without a U, the gap in r²SCAN of a compound with moments on an open d shell can be several times too narrow."]}, "run_times": {"this_property": ["r²SCAN single point with band energies, 6 runs (14 atoms, 6×6×6 k-mesh, spin-polarised): from 17 s (bands at 1 k-point) to 42 s (bands at 296 k-points) on 16 vCPUs (AMD EPYC), summing to 3.0 min.", "BoltzTraP2, band interpolation and Boltzmann transport (14 atoms, 4 bands, 667 irreducible k-points): 16 s on 4 vCPUs (AMD EPYC).", "Together these used 50 vCPU-minutes."]}}